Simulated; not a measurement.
{"formula": "Sr3PdAs2", "space_group": "Pnma", "property": "Bader charges", "method": {"name": "r²SCAN+rVV10, with Bader's analysis of the density", "program": "our DFT code", "known_error": "In our tests on over 100 crystals, our DFT code's and VASP's mean charges of an element differed by 0.01 e in the median, and by about 0.3 e at most, in perchlorates, where our DFT code's match a calculation with all the electrons."}, "notes": ["Sites are numbered by element in the order of the structure's list, and are given only where an element's atoms differ by 0.05 e or more.", "A Bader charge is not an oxidation state: in a salt it's usually smaller, and in an alloy it also counts how the atoms share the space.", "Our own script averages the atoms' charges, and gives any maximum of the density on a bond between two like atoms of a non-metal or metalloid to those atoms."], "caution": "The crystal's structure or ground state is in some doubt; see the notes after the results.", "values": {"mean_charges_e": {"Sr": 1.36, "Pd": -0.78, "As": -1.65}, "charges_of_unlike_sites_e": {"As1": -1.76, "As2": -1.53}, "mean_basin_volumes_Å3": {"Sr": 20.9, "Pd": 25.4, "As": 38.6}}, "structure": {"cell": {"a": 12.199, "b": 4.504, "c": 12.03}, "sites": [["Sr", "4c", 0.0544, 0.25, 0.1243], ["Sr", "4c", 0.2172, 0.25, 0.8047], ["Sr", "4c", 0.3813, 0.25, 0.0528], ["Pd", "4c", 0.1267, 0.25, 0.3674], ["As", "4c", 0.3059, 0.25, 0.4922], ["As", "4c", 0.4822, 0.25, 0.8109]], "relaxed_in": "r²SCAN+rVV10", "starting_structure": "a calculated one from the Alexandria database"}, "ground_state": {"method": "r²SCAN+rVV10", "program": "our DFT code", "energy_above_hull_meV_per_atom": 7, "magnetic_order": "none"}, "notes_on_the_results": {"notes": ["The remaining notes are on the crystal's structure and ground state.", "In r²SCAN+rVV10, a gap as narrow as this crystal's is often half the real one, or less."]}, "run_times": {"this_property": ["Our DFT code, r²SCAN+rVV10 single point with Bader charges (24 atoms, 72 k-points): 39 s on 16 vCPUs (Intel Xeon)."]}}